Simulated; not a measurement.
{"formula": "Co21Sn2B6", "space_group": "Fm-3m", "property": "phonon spectrum", "method": {"name": "harmonic phonons by finite displacements in r²SCAN", "program": "13 for the dynamical matrices, with our own scripts for the force constants, their interpolation and the sums", "known_error": "In our tests on crystals that r²SCAN makes magnetic metals, the highest optical frequency at Γ, without any longitudinal shift, was typically 4% from the measured one and at worst 19% (12 crystals), but it gave a stable ferromagnet (hcp Co) a large imaginary mode in two programs. Those tests had phonopy's usual interpolation, and not this one, which hasn't been tested against measurement. It's least sure for the softest sound waves, which it can make too stiff or too soft, and so for the displacements, above all in layers, chains or molecules."}, "notes": ["The force constants are from frozen waves at 3 distinct wavevectors, on a superlattice that is at least 14 Å across.", "The electrons are smeared by 0.15 eV, which weakens any anomaly that comes from the Fermi surface.", "The sums over the modes are given whether or not the crystal survives to each temperature, and leave out anharmonicity, thermal expansion, the electrons' part and the spins' part.", "The k-points can move a metal's low modes far: in our tests a denser mesh raised one by half in one metal, and made a large imaginary one real in another.", "An instability that the Fermi surface causes between the calculated wavevectors could be missed, as could a weak one to a uniform strain.", "The Debye temperature is that of a Debye spectrum with the same mean frequency, and can lie far from the usual one, which rests on the sound waves.", "The values leave out spin–orbit coupling.", "The remaining notes are on the crystal's structure and ground state.", "r²SCAN puts the magnetic metals Cr, Fe and Co too low in energy beside many of their compounds, so one that has been made can seem unstable, most of all where that element is among its competing phases. r²SCAN puts grey tin, the reference for Sn, about 0.1 eV per atom too far below white tin, the metal (against the real difference in Mehl et al., arXiv:2010.07168). So a metal's formation energy can be about 0.1 eV too high for each Sn atom, as our fit to measured intermetallics also finds, with a wide scatter. That changes its energy above the hull only where elemental Sn is a competing phase.", "r²SCAN can give a metal moments that are too large, or that the real one lacks, and can choose the wrong order."], "values": {"has_imaginary_modes": false, "highest_frequency_cm-1": 566, "optical_frequencies_at_gamma_cm-1": [100, 100, 100, 110, 110, 110, 138, 138, 138, 145, 145, 145, 149, 149, 156, 156, 165, 165, 165, 183, 183, 183, 187, 189, 189, 189, 195, 195, 195, 204, 206, 206, 206, 207, 207, 207, 213, 213, 213, 217, 219, 219, 230, 230, 230, 234, 240, 240, 250, 250, 250, 256, 256, 256, 260, 265, 265, 265, 265, 265, 265, 286, 286, 286, 288, 288, 434, 434, 434, 434, 489, 489, 511, 511, 511, 543, 543, 543, 560, 560, 560, 566, 566, 566], "frequencies_at_zone_boundary_cm-1": {"X": [57, 82, 82, 97, 97, 109, 109, 117, 122, 130, 130, 132, 132, 146, 146, 152, 152, 160, 161, 164, 171, 174, 182, 182, 184, 192, 194, 194, 194, 194, 197, 197, 199, 199, 199, 204, 206, 206, 207, 207, 208, 210, 217, 221, 222, 223, 223, 224, 230, 230, 233, 233, 245, 248, 248, 248, 251, 253, 253, 253, 262, 275, 275, 279, 281, 281, 286, 287, 308, 419, 444, 444, 452, 479, 490, 508, 529, 529, 536, 536, 538, 542, 552, 556, 556, 559, 559], "L": [64, 70, 70, 79, 79, 101, 101, 124, 133, 139, 139, 139, 139, 144, 145, 145, 153, 159, 159, 162, 167, 167, 171, 173, 173, 184, 184, 187, 190, 195, 197, 199, 199, 199, 199, 208, 210, 210, 212, 212, 212, 218, 219, 219, 222, 225, 226, 232, 232, 237, 237, 239, 239, 243, 248, 248, 252, 253, 260, 260, 264, 270, 270, 270, 281, 290, 290, 292, 292, 432, 435, 435, 443, 486, 486, 525, 525, 526, 529, 538, 538, 550, 550, 552, 560, 560, 560]}, "dispersion_cm-1": {"(ζ, 0, 0)": {"ζ = 0": [0, 0, 0, 100, 100, 100, 110, 110, 110, 138, 138, 138, 145, 145, 145, 149, 149, 156, 156, 165, 165, 165, 183, 183, 183, 187, 189, 189, 189, 195, 195, 195, 204, 206, 206, 206, 207, 207, 207, 213, 213, 213, 217, 219, 219, 230, 230, 230, 234, 240, 240, 250, 250, 250, 256, 256, 256, 260, 265, 265, 265, 265, 265, 265, 286, 286, 286, 288, 288, 434, 434, 434, 434, 489, 489, 511, 511, 511, 543, 543, 543, 560, 560, 560, 566, 566, 566], "ζ = 1/2*": [49, 49, 77, 90, 99, 99, 107, 107, 124, 125, 137, 142, 143, 143, 146, 146, 154, 154, 155, 157, 161, 175, 179, 179, 187, 187, 187, 188, 190, 197, 197, 198, 200, 203, 203, 207, 209, 210, 210, 214, 214, 215, 216, 216, 219, 221, 229, 229, 233, 237, 238, 243, 243, 252, 252, 252, 254, 254, 256, 256, 262, 270, 270, 271, 282, 284, 284, 290, 299, 424, 438, 438, 444, 485, 489, 510, 521, 521, 539, 539, 541, 554, 556, 558, 558, 562, 562], "ζ = 1": [57, 82, 82, 97, 97, 109, 109, 117, 122, 130, 130, 132, 132, 146, 146, 152, 152, 160, 161, 164, 171, 174, 182, 182, 184, 192, 194, 194, 194, 194, 197, 197, 199, 199, 199, 204, 206, 206, 207, 207, 208, 210, 217, 221, 222, 223, 223, 224, 230, 230, 233, 233, 245, 248, 248, 248, 251, 253, 253, 253, 262, 275, 275, 279, 281, 281, 286, 287, 308, 419, 444, 444, 452, 479, 490, 508, 529, 529, 536, 536, 538, 542, 552, 556, 556, 559, 559]}, "(ζ, ζ, 0)": {"ζ = 0": [0, 0, 0, 100, 100, 100, 110, 110, 110, 138, 138, 138, 145, 145, 145, 149, 149, 156, 156, 165, 165, 165, 183, 183, 183, 187, 189, 189, 189, 195, 195, 195, 204, 206, 206, 206, 207, 207, 207, 213, 213, 213, 217, 219, 219, 230, 230, 230, 234, 240, 240, 250, 250, 250, 256, 256, 256, 260, 265, 265, 265, 265, 265, 265, 286, 286, 286, 288, 288, 434, 434, 434, 434, 489, 489, 511, 511, 511, 543, 543, 543, 560, 560, 560, 566, 566, 566], "ζ = 1/2*": [58, 62, 72, 93, 97, 102, 102, 120, 121, 134, 137, 138, 139, 141, 143, 149, 150, 155, 159, 162, 170, 173, 175, 176, 183, 186, 189, 190, 192, 193, 194, 197, 202, 202, 204, 206, 206, 208, 210, 212, 212, 216, 217, 219, 223, 226, 229, 231, 235, 235, 236, 237, 241, 242, 245, 249, 253, 254, 255, 257, 265, 271, 272, 274, 280, 283, 288, 294, 297, 426, 437, 441, 443, 485, 486, 520, 522, 525, 534, 537, 539, 551, 551, 554, 560, 560, 561], "ζ = 1": [57, 82, 82, 97, 97, 109, 109, 117, 122, 130, 130, 132, 132, 146, 146, 152, 152, 160, 161, 164, 171, 174, 182, 182, 184, 192, 194, 194, 194, 194, 197, 197, 199, 199, 199, 204, 206, 206, 207, 207, 208, 210, 217, 221, 222, 223, 223, 224, 230, 230, 233, 233, 245, 248, 248, 248, 251, 253, 253, 253, 262, 275, 275, 279, 281, 281, 286, 287, 308, 419, 444, 444, 452, 479, 490, 508, 529, 529, 536, 536, 538, 542, 552, 556, 556, 559, 559]}, "(ζ, ζ, ζ)": {"ζ = 0": [0, 0, 0, 100, 100, 100, 110, 110, 110, 138, 138, 138, 145, 145, 145, 149, 149, 156, 156, 165, 165, 165, 183, 183, 183, 187, 189, 189, 189, 195, 195, 195, 204, 206, 206, 206, 207, 207, 207, 213, 213, 213, 217, 219, 219, 230, 230, 230, 234, 240, 240, 250, 250, 250, 256, 256, 256, 260, 265, 265, 265, 265, 265, 265, 286, 286, 286, 288, 288, 434, 434, 434, 434, 489, 489, 511, 511, 511, 543, 543, 543, 560, 560, 560, 566, 566, 566], "ζ = 1/4*": [38, 38, 80, 85, 98, 98, 105, 105, 120, 137, 137, 140, 143, 143, 144, 148, 148, 156, 156, 160, 170, 170, 178, 178, 185, 186, 187, 187, 190, 195, 195, 196, 201, 204, 204, 208, 208, 209, 211, 214, 214, 216, 216, 217, 221, 227, 230, 230, 232, 236, 236, 245, 245, 248, 253, 253, 253, 255, 262, 262, 262, 268, 269, 269, 284, 285, 285, 292, 292, 429, 435, 435, 441, 487, 487, 516, 516, 517, 539, 541, 541, 556, 558, 558, 561, 561, 562], "ζ = 1/2": [64, 70, 70, 79, 79, 101, 101, 124, 133, 139, 139, 139, 139, 144, 145, 145, 153, 159, 159, 162, 167, 167, 171, 173, 173, 184, 184, 187, 190, 195, 197, 199, 199, 199, 199, 208, 210, 210, 212, 212, 212, 218, 219, 219, 222, 225, 226, 232, 232, 237, 237, 239, 239, 243, 248, 248, 252, 253, 260, 260, 264, 270, 270, 270, 281, 290, 290, 292, 292, 432, 435, 435, 443, 486, 486, 525, 525, 526, 529, 538, 538, 550, 550, 552, 560, 560, 560]}}, "density_of_states": {"bin_width_cm-1": 40, "percent_of_modes": [0, 3, 6, 12, 16, 23, 14, 5, 0, 0, 2, 2, 4, 11, 1]}, "mean_frequency_cm-1": 262, "mean_frequency_by_element_cm-1": {"Co": 211, "Sn": 151, "B": 478}, "debye_temperature_of_the_mean_frequency_K": 502, "widest_gap_cm-1": 111, "branch_groups": [{"branches": 69, "range_cm-1": [0, 308], "kinetic_energy_percent": {"Co": 88}}, {"branches": 4, "range_cm-1": [419, 452], "kinetic_energy_percent": {"B": 79, "Co": 20}}, {"branches": 2, "range_cm-1": [479, 490], "kinetic_energy_percent": {"B": 84, "Co": 16}}, {"branches": 12, "range_cm-1": [508, 566], "kinetic_energy_percent": {"B": 91}}], "zero_point_energy_meV_per_atom": 48.7, "vibrational_free_energy_meV_per_atom": {"50 K": 49, "100 K": 47, "200 K": 35, "298 K": 14, "600 K": -90, "1000 K": -286}, "vibrational_entropy_J_per_K_mol_atoms": {"50 K": 1.3, "100 K": 6.1, "200 K": 16.4, "298 K": 24.4, "600 K": 40.5, "1000 K": 52.9}, "isochoric_heat_capacity_J_per_K_mol_atoms": {"50 K": 3.4, "100 K": 10.9, "200 K": 18.5, "298 K": 21.4, "600 K": 23.9, "1000 K": 24.6}, "isochoric_specific_heat_at_298_K_J_per_g_K": 0.404, "mean_on_site_force_constant_N_per_m": {"Co": 174, "Sn": 196, "B": 153}, "rms_displacement_along_one_axis_at_298_K_Å": {"Co": 0.07, "Sn": 0.075, "B": 0.081}, "rms_displacement_along_one_axis_at_0_K_Å": {"Co": 0.04, "Sn": 0.035, "B": 0.061}}, "structure": {"cell": {"a": 10.514}, "sites": [["Co", "4a", 0, 0, 0], ["Co", "32f", 0.3856, 0.3856, 0.3856], ["Co", "48h", 0, 0.1704, 0.1704], ["Sn", "8c", 0.25, 0.25, 0.25], ["B", "24e", 0.2737, 0, 0]], "relaxed_in": "r²SCAN", "starting_structure": "a calculated one from the Materials Project"}, "ground_state": {"method": "r²SCAN", "program": "dft", "energy_above_hull_meV_per_atom": 39, "magnetic_order": "ferromagnetic"}, "notes_on_the_results": {"notes": ["For the interpolation, each force constant is shared among its pair's periodic images, with weights that fall as the seventh power of their distance, and the shares are then adjusted to meet Born and Huang's conditions of rotational invariance and zero stress. That leaves the modes at the superlattice's own wavevectors as they were calculated.", "The structure was relaxed with older ones.", "The zone's boundary is listed only where a wave doubles the cell. The softest mode there has 54% of its kinetic energy on Sn and 46% on Co. Sn moves furthest.", "The forces are those of its calculated ferromagnetic order at 0 K.", "The dispersion's lines are in the reciprocal axes of the conventional cell, and run from Γ up to the wave that doubles the primitive cell. A point with * is interpolated, which is least sure for the lowest branches, and can make a real mode imaginary, or an imaginary one real."]}, "run_times": {"this_property": ["r²SCAN single point, 23 runs (spin-polarised): from 2.3 min (29 atoms, 128 k-points) to 8.6 min (58 atoms, 64 k-points) on 16 vCPUs (Intel Xeon), summing to 2.0 h.", "r²SCAN single point, 2 runs (29 atoms, 128 k-points, spin-polarised): 2.4 to 9.7 min each on 8 vCPUs (Intel Xeon).", "r²SCAN single point (58 atoms, 64 k-points, spin-polarised): 3.3 min on 60 vCPUs (Intel Xeon).", "phonopy, phonon spectrum and thermal properties from given force constants, 2 runs (29 atoms): 4 to 11 s each on 1 vCPU (Intel Xeon).", "phonopy, phonon density of states from given force constants (29 atoms): 2 s on 1 vCPU (Intel Xeon).", "phonopy, phonon dispersion from given force constants (29 atoms): 1 s on 1 vCPU (Intel Xeon).", "Together these used 37 vCPU-hours."]}}